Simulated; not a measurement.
{"formula": "Dy6Mn23", "space_group": "Fm-3m", "property": "Bader charges", "method": {"name": "r²SCAN, with Bader's analysis of the density", "program": "our DFT code", "known_error": "In our tests on ten compounds of lanthanides with 4f in the core, our DFT code's charge on the lanthanide was 0.03 to 0.08 e higher than VASP's, and no other element's differed by more."}, "notes": ["Sites are numbered by element in the order of the structure's list, and are given only where an element's atoms differ by 0.05 e or more.", "A Bader charge is not an oxidation state: in a salt it's usually smaller, and in an alloy it also counts how the atoms share the space.", "Our own script averages the atoms' charges, and gives any maximum of the density on a bond between two like atoms of a non-metal or metalloid to those atoms.", "Electrons between the atoms, as in an electride, count as an atom's unless the density has a maximum there.", "The remaining notes are on the crystal's structure and ground state.", "Dy is calculated as trivalent, with its 4f electrons held in the core, so their moment and levels are left out. Its PAW file is pslibrary's, regenerated with an added f projector that was set by agreement with VASP.", "r²SCAN can give a metal moments that are too large, or that the real one lacks, and can choose the wrong order.", "r²SCAN's large moments on Mn made several metals' volumes over 5% too large in our tests."], "values": {"mean_charges_e": {"Dy": 1.24, "Mn": -0.32}, "charges_of_unlike_sites_e": {"Mn1": -0.5, "Mn2": -0.5, "Mn3": -0.1, "Mn4": -0.37}, "mean_basin_volumes_Å3": {"Dy": 19.9, "Mn": 17.1}, "electrons_outside_the_atoms_per_formula_unit": 0.17}, "structure": {"cell": {"a": 12.717}, "sites": [["Dy", "24e", 0.2958, 0, 0], ["Mn", "4a", 0, 0, 0], ["Mn", "24d", 0, 0.25, 0.25], ["Mn", "32f", 0.1198, 0.1198, 0.1198], ["Mn", "32f", 0.3223, 0.3223, 0.3223]], "relaxed_in": "r²SCAN", "starting_structure": "a calculated one from the Materials Project"}, "ground_state": {"method": "r²SCAN", "program": "our DFT code", "energy_above_hull_meV_per_atom": 0, "magnetic_order_without_4f_moments": "ferrimagnetic"}, "notes_on_the_results": {"notes": ["The density has maxima away from the nuclei, whose 0.17 electrons per formula unit belong to no atom."]}, "run_times": {"this_property": ["Our DFT code, r²SCAN single point with Bader charges (29 atoms, 6×6×6 k-mesh, spin-polarised): 45 s on 16 vCPUs (AMD EPYC)."]}}